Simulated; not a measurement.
{"formula": "SmPtP", "space_group": "P-6m2", "property": "band gap", "method": {"name": "HSE06, without phonons or spin–orbit coupling", "program": "our DFT code", "known_error": "In our tests HSE06 closed several narrow gaps, of up to 0.3 eV, and an optical one of 0.75 eV. A zero can also be false where the real crystal has a lower symmetry."}, "notes": ["The remaining notes are on the crystal's structure and ground state.", "Sm is calculated as trivalent, with its 4f electrons held in the core, so their moment and levels are left out. Its PAW file is pslibrary's, regenerated with an added f projector that was set by agreement with VASP.", "The ground state's values with spin–orbit coupling are our DFT code's without it, plus the changes that VASP finds in r²SCAN, since our DFT code can't add it with our PAW files that hold 4f electrons in the core."], "structure": {"cell": {"a": 4.141, "c": 3.998}, "sites": [["Sm", "1a", 0, 0, 0], ["Pt", "1d", "1/3", "2/3", 0.5], ["P", "1f", "2/3", "1/3", 0.5]], "relaxed_in": "r²SCAN", "starting_structure": "a calculated one from the Materials Project"}, "values": {"band_gap_eV": 0.0}, "ground_state": {"method": "r²SCAN", "program": "our DFT code", "energy_above_hull_meV_per_atom": 0, "band_gap_eV": 0.0, "band_gap_with_spin_orbit_eV": 0.0, "magnetic_order_without_4f_moments": "none"}, "run_times": {"this_property": ["Our DFT code, HSE06 single point with band energies (3 atoms, 7×7×7 k-mesh, bands at 6 k-points): 52 s on 16 vCPUs (AMD EPYC)."]}}